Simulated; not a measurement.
{"formula": "Sr2PdPtBi4", "space_group": "Amm2", "property": "optical response and colour of a metal", "method": {"name": "r²SCAN+rVV10", "program": "dft", "known_error": "In our tests on 21 metals, its reflectance near 633 nm missed the measured one by 4 percentage points in the median, but by 19 to 28 in copper, TiN and AuAl₂, and in an earlier test by 38 in VN."}, "notes": ["The spectrum is that of independent particles, without local fields or spin–orbit coupling. The free electrons' damping isn't calculated, but taken as 0.1 eV. The transitions between bands are smeared by 0.1 eV, and their lifetimes, which would smooth peaks and dips, are left out.", "A reflectance is a flat surface's at normal incidence, and the colour is that of its mirror reflection in daylight. They and ε are means over polarisations. The film is free-standing and has that mean ε, and the sunlight is AM1.5G. The sphere is far smaller than the wavelength, and a value for a range is a mean over photon energy.", "The lowest plasmon is taken as the first energy at which ε₁ rises through zero with an ε₂ under 2, or under 5 if that zero is sharp. The strongest peak of energy loss can lie far higher. Over 8 eV ε₁ often grazes zero, so the plasmon can be many eV wide, and another zero could have counted. Its energy hasn't been tested against measurement."], "structure": {"cell": {"a": 5.174, "b": 4.777, "c": 18.937}, "sites": [["Sr", "2a", 0, 0, 0], ["Sr", "2b", 0.5, 0, 0.2144], ["Pd", "2a", 0, 0, 0.7911], ["Pt", "2b", 0.5, 0, 0.4237], ["Bi", "2a", 0, 0, 0.3628], ["Bi", "2a", 0, 0, 0.6496], ["Bi", "2b", 0.5, 0, 0.5656], ["Bi", "2b", 0.5, 0, 0.8518]], "relaxed_in": "r²SCAN+rVV10", "starting_structure": "a calculated one from the Open Quantum Materials Database"}, "values": {"unscreened_plasma_energy_of_free_electrons_eV": 3.85, "least_unscreened_plasma_energy_over_polarisations_eV": 2.35, "polarisation_of_plasmon_and_onset": "along a", "lowest_plasmon_eV": 10.51, "interband_onset_eV": null, "reflectance_percent": {"450 nm": 40, "550 nm": 46, "633 nm": 50, "650 nm": 51}, "permittivity_at_633_nm": {"ε1": -1.8, "ε2": 12}, "interband_ε2": {"0.5 eV": 62, "0.75 eV": 42, "1 eV": 25, "1.25 eV": 21, "1.5 eV": 15, "2 eV": 12, "3 eV": 9.8, "5 eV": 7.5}, "plasmonic_quality_−ε1/ε2_at_633_nm": 0.15, "colour_CIELAB": {"L*": 74, "a*": 2, "b*": 7, "C*": 7}, "sunlight_absorbed_by_an_opaque_piece_percent": 44, "daylight_through_a_10_nm_film_percent": 38, "width_of_hyperbolic_range_eV": 0.0, "absorption_of_a_small_sphere_in_water_um2_per_um3": {"400 to 700 nm": 21, "700 to 1350 nm": 7.2}, "mean_interband_ε2_from_800_to_2500_nm": 31}, "ground_state": {"method": "r²SCAN+rVV10", "program": "dft", "energy_above_hull_meV_per_atom": 57, "magnetic_order": "none"}, "notes_on_the_results": {"notes": ["The free electrons' plasma energy is 3.85 eV (4.8 along a, 3.9 along b and 2.3 along c). The plasmon is given for light polarised along a, where the crystal conducts best. With the transitions between bands, the lowest plasmon lies at 10.51 eV, where that polarisation's ε₁ rises through zero and ε₂, with the free electrons' part, is 0.88.", "For light polarised along a, the ε₂ of the transitions between bands is already over 1 at 0.3 eV, the lowest energy that is looked at, so no onset is given. A clear window, in which it stays under 1 just above the plasmon, is looked for only where the plasmon lies under 5 eV.", "At 633 nm, by axis, ε is −11 + 12i along a, 0.46 + 7.3i along b and 4.8 + 17i along c. Depending on the polarisation, it reflects 68% along a, 36% along b and 47% along c, a contrast of 32 points.", "The absorption of a small sphere of it in water has no strong, clear peak between 0.5 and 5 eV, but rises to 66 μm² per μm³ by 5 eV. The sphere's plasmon needs ε₁ near −3.5 and a small ε₂.", "From 0.61 eV to 4.05 eV, ε₁ is negative for one polarisation and positive for another, and that is the widest of several such stretches. But to count as hyperbolic it has to be larger in size than ε₂ in both, and no such range is 0.05 eV wide. Within that stretch it comes nearest at 1.20 eV, where ε is −29 + 33i along a, −12 + 15i along b and 10 + 20i along c."]}, "run_times": {"this_property": ["r²SCAN+rVV10 single point with independent-particle optics (8 atoms, 280 k-points, 140-point k-mesh for the optics, 144 bands, k·p interpolation between the k-points): 2.4 min on 4 vCPUs (AMD EPYC)."]}}